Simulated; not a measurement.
{"formula": "BaCu6As2", "space_group": "P4/mmm", "property": "surface energy and work function", "of": {"face": "(1 0 0)", "terminations": ["BaCu3, with Cu3As2 at 2.08 Å beneath it as cut", "Cu3As2, with BaCu3 at 2.08 Å beneath it as cut"]}, "method": {"name": "r²SCAN on a slab", "program": "dft", "known_error": "In our r²SCAN tests, work functions were 0.2 eV too low on average and up to 0.7 (37 faces of 16 crystals), and five elements' mean surface energies within 21% of measurement; compounds' are untested."}, "notes": ["The surface stress is rough: in our test on one face of a metal, it went from 0.8 to 1.9 N/m with the mesh and the thickness.", "The cut breaks 27.3 Cu–Cu (2.50 to 2.94 Å), 10.9 Ba–As (3.44 Å) and 5.5 Cu–As (2.42 Å) bonds per nm², for the two new faces together.", "The slab's two sides differ, so its energy and stress are their means, and any pair of numbers is in the order of the terminations.", "The slab is bare and stoichiometric. A learned potential (PET-OMat) chose its cut and starting positions, from which r²SCAN relaxed it, with its middle held. A reconstruction may have been missed, and no other thickness was tried."], "structure": {"cell": {"a": 4.158, "c": 8.801}, "sites": [["Ba", "1a", 0, 0, 0], ["Cu", "1b", 0, 0, 0.5], ["Cu", "1d", 0.5, 0.5, 0.5], ["Cu", "4i", 0, 0.5, 0.3429], ["As", "2h", 0.5, 0.5, 0.2032]], "relaxed_in": "r²SCAN", "starting_structure": "a calculated one from the Materials Project", "slab": {"atoms": 27, "thickness_A": 12.5, "surface_cell": {"a": 4.16, "b": 8.8, "gamma": 90.0}}}, "values": {"mean_surface_energy_J_per_m2": 1.11, "work_function_eV": [3.17, 5.26], "mean_tensile_surface_stress_averaged_over_directions_N_per_m": 0.2, "outer_atoms_move_out_from_slab_middle_A": [{"Ba": -0.11, "Cu": {"least": -0.11, "greatest": 0.12}}, {"Cu": -0.08, "As": 0.15}]}, "ground_state": {"method": "r²SCAN", "program": "dft", "energy_above_hull_meV_per_atom": 14, "magnetic_order": "none"}, "run_times": {"this_property": ["The learned potential PET-OMat, first guess at the structure, which DFT may not use (9 atoms): 8 s on 4 vCPUs (Intel Xeon).", "The learned potential PET-OMat, screening and relaxations of candidate slabs, 3 runs (at most 112 atoms): from 30 s (1 face) to 5.4 min (13 faces) on 16 vCPUs (AMD EPYC), summing to 8.0 min.", "r²SCAN relaxation in a fixed cell, 4 runs (cell with vacuum): from 29 s (27 atoms, 45 k-points, 5 steps) to 2.6 min (54 atoms, 20 k-points, 5 steps) on 16 vCPUs (AMD EPYC), summing to 4.8 min.", "r²SCAN single point, 7 runs: from 18 s (9 atoms, 1,456 k-points) to 2.5 min (54 atoms, 42 k-points, cell with vacuum) on 16 vCPUs (AMD EPYC), summing to 7.2 min.", "r²SCAN single point (9 atoms, 1,404 k-points): 92 s on 4 vCPUs (AMD EPYC).", "Together these used 5.4 vCPU-hours.", "These runs were for 4 cuts of its faces together."]}}